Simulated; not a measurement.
{"material": "PtSi on β-Ga₂O₃(100)", "family": "contacts to zinc oxide and gallium oxide", "design": {"semiconductor": "beta-Ga2O3", "face": "(100)", "contact": "PtSi"}, "name": "PtSi on β-Ga₂O₃(100)", "semiconductor": "beta-Ga2O3", "semiconductor_face": "(100)", "contact": "PtSi", "contact_structure": "MnP type", "contact_space_group": "Pnma", "spin": "none, so any magnetic order is left out", "terminating_element": null, "segregated_element": null, "method": "Periodic cells of alternating semiconductor and contact, each with two interfaces and its own orientation of the contact, which takes the strain. The learned potential PET-MAD chose each cell's endings and arrangement. The DFT code then relaxed all but the semiconductor's middle in r²SCAN (PAW, 480 eV). A barrier joins r²SCAN's Fermi level to the bulk's HSE06 band edges through the electrostatic potential in that middle. It and the interface energy are means of the cell's two interfaces. The interface energy is against the bulk semiconductor and the strained contact, whose strain energy is the learned potential's, at the chemical potentials given, which are in the middle of any range that is left free, and against the pure element for any added atoms. That with no reservoir has each cell at the potentials that favour it least, of those that the two crystals allow. A relaxation has settled once its forces are under 0.12 eV/Å and the next step promises under 0.03 eV, or once they are under 0.35 eV/Å and two steps have gained under 0.03 eV.", "check_against_measurements": {"summary": "This method failed its comparison with measurements on such contacts. Against published electron barriers of 28 contacts on ZnO and β-Ga₂O₃, it was 0.57 eV off (root mean square), and 0.28 eV too low on average. The difference between two contacts was 0.75 eV off, which is worse than the 0.25 eV of predicting none, as it makes barriers vary with the metal far more than measured ones do. Compounds and interface energies are unchecked. That comparison came before the search was made to favour stoichiometric faces, and a rerun of most of its cases was still worse than predicting none. The calculated gaps of ZnO and β-Ga₂O₃ are only 2.50 and 4.19 eV, against a measured 3.35 (as quoted in Allen's thesis, University of Canterbury, 2008) and 4.88 (as quoted by Mock et al., Physical Review B 96, 245205, 2017), so hole barriers are probably too low. So these values are this method's, and aren't known to be a real contact's.", "properties": {}}, "notes": ["with one cell, the barrier is that of the arrangement found, and another search could give a different one", "every interface is clean and at 0 K; the search lets the outer 3 to 4 Å of each crystal mix, which for a reactive metal can take up most or all of the contact, as that may be only 11 Å thick", "the search is short and can miss the lowest arrangement, and the barriers have no image lowering or band bending", "the k-mesh is shifted to leave out the zone's centre, so states at a band's very edge aren't sampled; a negative barrier means that the Fermi level lies in the band, and its size is rough", "in choosing the cells, any more or less O than a stoichiometric face has was priced at whichever end of the semiconductor's range of chemical potentials favours it least"], "caution": "Some of these results are doubtful; see the notes after them.", "electron_barrier_eV": 0.53, "hole_barrier_eV": 3.65, "hse06_band_gap_eV": 4.19, "interface_energy_J_per_m2": 0.6, "interface_energy_with_no_reservoir_J_per_m2": 1.15, "values_are": "means over the cells", "cells_without_a_result": 0, "barrier_standard_error_eV": 0.27, "barrier_standard_error_is": "from the 0.27 eV by which such a contact's cells usually scatter", "chemical_potentials_against_the_elements_eV": {"Ga": -2.61, "O": -1.74, "Pt": -0.69, "Si": -0.69}, "cells": [{"contact_face": "(010)", "contact_strains_percent": [3.5, 2.2], "area_angstrom2": 35.3, "formula": "Ga34O52Pt15Si16", "electron_barrier_eV": 0.53, "hole_barrier_eV": 3.65, "interface_energy_J_per_m2": 0.6, "rough_electron_barriers_at_the_semiconductors_upper_and_lower_faces_from_the_field_in_its_middle_eV": [0.61, 0.46], "k_mesh": [6, 4, 1], "largest_force_eV_per_angstrom": 0.037, "relaxation_settled": true, "thickest_mixed_layer_angstrom": 0.7, "contact_atoms": 31, "contact_atoms_over_3.6_angstrom_from_the_semiconductors": 17, "structure_from_the_learned_potential": {"lattice_angstrom": [[0.0, 5.808, 0.0], [-6.077, 0.0, 0.0], [2.414, 2.415, 40.647]], "species": ["Pt", "Si", "Pt", "Si", "Pt", "Si", "Ga", "O", "Si", "O", "O", "O", "O", "O", "Ga", "Ga", "Ga", "Ga", "O", "O", "O", "O", "Ga", "Ga", "Ga", "Ga", "O", "O", "O", "O", "O", "O", "O", "O", "Ga", "Ga", "Ga", "Ga", "O", "O", "O", "O", "Ga", "Ga", "Ga", "Ga", "O", "O", "O", "O", "O", "O", "O", "O", "Ga", "Ga", "Ga", "Ga", "O", "O", "O", "O", "Ga", "Ga", "Ga", "Ga", "O", "O", "O", "O", "O", "O", "O", "O", "Ga", "Ga", "Ga", "Ga", "O", "O", "O", "O", "Ga", "Ga", "Ga", "O", "O", "Ga", "O", "O", "O", "Ga", "O", "Si", "Si", "Pt", "Pt", "Pt", "Pt", "Si", "Si", "Pt", "Si", "Si", "Pt", "Si", "Pt", "Pt", "Si", "Pt", "Si", "Si", "Pt", "Si", "Pt", "Pt", "Si"], "cartesian_positions_angstrom": [[-0.753, 5.622, -16.21], [-5.305, 1.742, -16.055], [-1.538, 2.735, -15.928], [-2.975, 4.734, -15.817], [-4.499, 0.147, -14.432], [-2.86, 1.824, -14.046], [-0.431, 1.499, -13.612], [-3.31, 3.042, -12.949], [-4.608, 4.149, -12.88], [-5.929, 3.148, -12.761], [-4.45, 4.449, -11.196], [-1.532, 1.526, -11.01], [-1.546, 4.133, -10.885], [-4.558, 1.745, -10.888], [-2.979, 2.845, -10.807], [-0.099, 2.829, -10.814], [-4.541, 0.133, -10.021], [-1.524, 5.747, -10.016], [-6.059, 0.018, -9.02], [-3.043, 0.037, -8.992], [-6.075, 2.92, -8.9], [-3.046, 2.916, -8.886], [-1.521, 2.934, -7.844], [-4.563, 2.932, -7.84], [-6.074, 5.748, -7.04], [-3.041, 5.746, -7.034], [-1.516, 4.548, -6.993], [-4.56, 4.538, -6.971], [-1.515, 1.342, -6.896], [-4.562, 1.338, -6.893], [-3.036, 0.155, -5.061], [-0.001, 0.155, -5.06], [-3.038, 2.77, -4.931], [0.0, 2.77, -4.931], [-1.519, 1.561, -4.864], [-4.557, 1.561, -4.864], [-3.038, 4.38, -4.054], [0.0, 4.38, -4.054], [-1.519, 4.423, -3.02], [-4.557, 4.423, -3.02], [-1.519, 1.426, -2.931], [-4.557, 1.426, -2.931], [0.0, 1.469, -1.897], [-3.038, 1.469, -1.897], [-1.519, 4.288, -1.087], [-4.557, 4.288, -1.087], [0.0, 3.079, -1.02], [-3.038, 3.079, -1.02], [0.0, 5.69, -0.913], [-3.038, 5.69, -0.913], [-1.519, 4.504, 0.913], [-4.557, 4.504, 0.913], [-1.519, 1.308, 1.02], [-4.557, 1.308, 1.02], [0.0, 0.099, 1.087], [-3.038, 0.099, 1.087], [-1.519, 2.918, 1.897], [-4.557, 2.918, 1.897], [0.0, 2.961, 2.931], [-3.038, 2.961, 2.931], [0.0, 5.772, 3.02], [-3.038, 5.772, 3.02], [-4.557, 0.006, 4.054], [-1.519, 0.006, 4.054], [0.0, 2.826, 4.864], [-3.038, 2.826, 4.864], [-4.557, 1.616, 4.931], [-1.519, 1.616, 4.931], [-4.559, 4.235, 5.065], [-1.518, 4.232, 5.052], [-0.015, 3.045, 6.882], [-3.025, 3.04, 6.881], [-3.026, 5.658, 6.973], [-0.012, 5.633, 7.022], [-4.546, 4.45, 7.043], [-1.53, 4.434, 7.046], [-0.044, 1.46, 7.833], [-3.01, 1.454, 7.846], [-4.572, 1.5, 8.819], [-1.52, 1.482, 8.949], [-4.515, 4.312, 8.989], [-1.539, 4.312, 9.028], [-6.053, 4.447, 9.943], [-3.036, 4.251, 10.11], [-4.525, 1.392, 10.68], [-6.042, 0.231, 10.917], [-3.105, 0.086, 10.97], [-1.607, 1.304, 10.932], [-3.086, 2.622, 10.999], [-5.978, 2.92, 11.068], [-1.248, 1.541, 12.913], [-0.188, 3.331, 12.871], [-1.83, 4.224, 12.992], [-2.773, 4.095, 14.288], [-0.579, 1.024, 14.305], [-4.997, 5.042, 14.48], [-4.533, 2.263, 14.521], [-2.04, 2.35, 16.012], [-1.405, 5.265, 16.059], [-3.66, 0.505, 16.012], [-5.88, 3.402, 16.095], [-4.432, 2.405, 17.796], [-2.798, 4.228, 17.793], [-0.647, 1.327, 17.774], [-5.079, 5.321, 17.804], [-5.835, 3.397, 19.522], [-1.382, 5.222, 19.54], [-2.051, 2.318, 19.5], [-3.687, 0.494, 19.547], [-4.424, 2.408, 21.215], [-2.784, 4.223, 21.269], [-0.631, 1.334, 21.247], [-5.092, 5.305, 21.299], [-5.856, 3.417, 23.013], [-1.416, 5.266, 23.004], [-2.014, 2.314, 22.944], [-3.682, 0.441, 23.069]]}, "structure_relaxed_in_r2scan": {"lattice_angstrom": [[0.0, 5.808, 0.0], [-6.077, 0.0, 0.0], [2.437, 2.409, 40.522]], "species": ["Pt", "Si", "Pt", "Si", "Pt", "Si", "Ga", "O", "Si", "O", "O", "O", "O", "O", "Ga", "Ga", "Ga", "Ga", "O", "O", "O", "O", "Ga", "Ga", "Ga", "Ga", "O", "O", "O", "O", "O", "O", "O", "O", "Ga", "Ga", "Ga", "Ga", "O", "O", "O", "O", "Ga", "Ga", "Ga", "Ga", "O", "O", "O", "O", "O", "O", "O", "O", "Ga", "Ga", "Ga", "Ga", "O", "O", "O", "O", "Ga", "Ga", "Ga", "Ga", "O", "O", "O", "O", "O", "O", "O", "O", "Ga", "Ga", "Ga", "Ga", "O", "O", "O", "O", "Ga", "Ga", "Ga", "O", "O", "Ga", "O", "O", "O", "Ga", "O", "Si", "Si", "Pt", "Pt", "Pt", "Pt", "Si", "Si", "Pt", "Si", "Si", "Pt", "Si", "Pt", "Pt", "Si", "Pt", "Si", "Si", "Pt", "Si", "Pt", "Pt", "Si"], "cartesian_positions_angstrom": [[-0.767, 5.669, -16.168], [-5.32, 1.753, -15.969], [-1.582, 2.789, -15.94], [-2.95, 4.802, -15.729], [-4.492, 0.156, -14.352], [-2.82, 1.837, -14.027], [-0.472, 1.412, -13.547], [-3.307, 3.042, -12.904], [-4.623, 4.146, -12.878], [-5.937, 3.137, -12.74], [-4.465, 4.438, -11.169], [-1.527, 1.541, -10.948], [-1.545, 4.141, -10.849], [-4.557, 1.751, -10.833], [-2.978, 2.85, -10.819], [-0.092, 2.845, -10.814], [-4.543, 0.124, -10.016], [-1.525, 5.755, -9.998], [-6.058, 0.013, -8.991], [-3.048, 0.03, -8.966], [-6.073, 2.925, -8.877], [-3.047, 2.921, -8.87], [-1.521, 2.939, -7.847], [-4.56, 2.934, -7.838], [-6.072, 5.744, -7.038], [-3.041, 5.742, -7.031], [-1.516, 4.544, -6.959], [-4.558, 4.534, -6.939], [-1.515, 1.341, -6.879], [-4.561, 1.335, -6.872], [-3.036, 0.163, -5.035], [-0.001, 0.163, -5.034], [-3.038, 2.77, -4.931], [0.0, 2.77, -4.931], [-1.519, 1.561, -4.864], [-4.557, 1.561, -4.864], [-3.038, 4.38, -4.054], [0.0, 4.38, -4.054], [-1.519, 4.423, -3.02], [-4.557, 4.423, -3.02], [-1.519, 1.426, -2.931], [-4.557, 1.426, -2.931], [0.0, 1.469, -1.897], [-3.038, 1.469, -1.897], [-1.519, 4.288, -1.087], [-4.557, 4.288, -1.087], [0.0, 3.079, -1.02], [-3.038, 3.079, -1.02], [0.0, 5.69, -0.913], [-3.038, 5.69, -0.913], [-1.519, 4.504, 0.913], [-4.557, 4.504, 0.913], [-1.519, 1.308, 1.02], [-4.557, 1.308, 1.02], [0.0, 0.099, 1.087], [-3.038, 0.099, 1.087], [-1.519, 2.918, 1.897], [-4.557, 2.918, 1.897], [0.0, 2.961, 2.931], [-3.038, 2.961, 2.931], [0.0, 5.772, 3.02], [-3.038, 5.772, 3.02], [-4.557, 0.006, 4.054], [-1.519, 0.006, 4.054], [0.0, 2.826, 4.864], [-3.038, 2.826, 4.864], [-4.557, 1.616, 4.931], [-1.519, 1.616, 4.931], [-4.558, 4.228, 5.044], [-1.52, 4.225, 5.032], [-0.014, 3.047, 6.868], [-3.025, 3.044, 6.869], [-3.025, 5.659, 6.96], [-0.008, 5.638, 6.989], [-4.544, 4.45, 7.044], [-1.526, 4.435, 7.05], [-0.046, 1.456, 7.836], [-3.015, 1.453, 7.856], [-4.578, 1.504, 8.813], [-1.521, 1.485, 8.933], [-4.514, 4.318, 8.972], [-1.527, 4.316, 9.013], [-6.044, 4.445, 9.952], [-3.03, 4.261, 10.101], [-4.536, 1.414, 10.688], [-6.046, 0.248, 10.873], [-3.117, 0.098, 10.933], [-1.616, 1.298, 10.953], [-3.077, 2.624, 10.946], [-5.962, 2.934, 11.075], [-1.245, 1.532, 12.867], [-0.228, 3.346, 12.901], [-1.889, 4.203, 12.956], [-2.811, 4.081, 14.28], [-0.609, 1.04, 14.289], [-5.028, 5.044, 14.518], [-4.566, 2.244, 14.51], [-2.064, 2.338, 15.964], [-1.387, 5.233, 16.006], [-3.604, 0.484, 15.947], [-5.906, 3.372, 16.089], [-4.449, 2.385, 17.75], [-2.788, 4.21, 17.741], [-0.654, 1.297, 17.719], [-5.046, 5.299, 17.708], [-5.819, 3.425, 19.458], [-1.396, 5.199, 19.482], [-2.021, 2.286, 19.463], [-3.73, 0.492, 19.5], [-4.416, 2.401, 21.111], [-2.791, 4.214, 21.206], [-0.614, 1.324, 21.206], [-5.083, 5.289, 21.309], [-5.845, 3.411, 22.916], [-1.446, 5.228, 22.917], [-1.971, 2.303, 22.916], [-3.644, 0.478, 23.01]]}}], "notes_on_the_results": {"notes": ["the search could add or remove atoms at the chemical potentials given, as if from a reservoir, and the interface energy includes what that gained; had the two crystals been their only source, with pure elements left over, the same cells would give 1.15 J/m², or less if those elements reacted in turn", "the valence edge is the highest level on the k-mesh, without spin–orbit coupling, so the gap and the hole barrier may be a little over this method's converged values"]}, "run_times": ["structure search with the learned potential PET-MAD (117 atoms): 843 s on 16 vCPUs (AMD EPYC).", "r²SCAN relaxation (117 atoms): 197 s on 16 vCPUs (Intel Xeon).", "r²SCAN single point (117 atoms): 485 s on 16 vCPUs (Intel Xeon)."]}